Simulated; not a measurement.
{"defect": "interstitial C", "place": "2.1 Å into the amorphous SiO₂ from interface 2, 4H-SiC(11-20) under SiO₂", "stack": "SiO₂ on 4H-SiC(11-20)", "series": ["interstitial C in a stack of SiO₂ on 4H-SiC(11-20), by its depth at interface 2, 4H-SiC(11-20) under SiO₂"], "model": "The clean cell has 247 atoms and is 10.7 × 10.1 Å in the plane. It repeats 15 Å of 4H-SiC and 11 Å of amorphous SiO₂, with no vacuum. In the plane the 4H-SiC has r²SCAN's lattice constant (a = 3.078 Å). The film is one small, fully bonded network of about 2.2 g/cm³, which stands in for the glass. Interface 1 has seven Si–O, four C–Si and three C–O bonds to the film. Interface 2 has seven Si–O, five C–Si and two C–O bonds to the film. The cell is one of 48 networks that were annealed by switching bonds under a model of springs, with four H atoms on chosen sorts of site. The learned potential PET-MAD relaxed the lowest, and r²SCAN chose among eight for a low energy, a clean gap, a small field in the channel and a usual density. The cell was aged until 47 anneals and pushes with PET-MAD proposed nothing that r²SCAN put 0.01 eV lower. r²SCAN then relaxed its atoms and its period. A real interface has many local structures, and this is only one.", "method": "Plane-wave PAW DFT in our DFT code, with waves that fade out about a cutoff of 510 eV and end at 561, the one k-point (¼, ¼, ¼) and 0.01 eV of Gaussian smearing. The meta-GGA r²SCAN and the screened hybrid HSE06 each relaxed all the atoms, at a fixed lattice. The learned potential PET-MAD, which knows no charge, relaxed 78 starts near this site and proposed 29 forms. Rough neutral single points, and then the relaxed states' orbitals, suggested which charges could be stable with the Fermi level between about -1.6 and 4.7 eV on HSE06's scale below. No charge past ±4 was tried, nor past ±2 in a cell that differs from the clean one only by an O atom or an added H. r²SCAN relaxed the likeliest forms, and some that were built by rule, with the charge +4, +3, +2, +1, 0, −1, −2 or −3. In each charge that it held, it also relaxed any new form among the lowest two that another learned potential found from those forms and 32 or more distortions. That search had two rounds, whose starts and forms are counted together, repeats included. The second had more and other distortions, and handed up to twice as many forms to r²SCAN. A state had counted only by a dangling bond that the defect had made further out, so its charge and those beside it then had two more rounds of the search from distortions. HSE06 relaxed the lowest of them and further starts, with the charge +2, +1, 0, −1 or −2. Each charge's lowest state was then solved again, in every functional, with a free spin and a search for lower electronic states. A charge counts only if it stays at the defect. Its periodic images are removed by this study's own solution of Komsa and Pasquarello's model, with a Gaussian charge and a fitted dipole between layers of calculated permittivity, lined up at the far atoms. As a check, HSE06 relaxed each state again in a cell of twice the area, without that search. A layer's band edges are calculated apart, in the same functional on a k-mesh, and lined up by the potential at its inner atoms. They are the bulk material's, and lack a thin layer's confinement, though a monolayer's are those of the lone sheet. A crystal's have r²SCAN's shift from spin–orbit coupling, which nothing else has, and a glass's lie in the tails of its bands. No energy has vibrations or temperature.", "known_errors": "Against 10 measured levels of dangling bonds at Si and SiC under SiO₂, HSE06 was 0.58 eV off on average (28% of the gap). That failed our check, as it did no better between like cases than predicting no change. On Si its +1/0 levels were on average 0.31 eV too low (28%), and its 0/−1 levels 0.13 eV too high (12%). On SiC those of a C adatom over a second-layer C, which may not be the measured centre, were 2.01 eV too high (62%). On the hollow site, which was tried afterwards, its +1/0 level was 0.43 eV too low (13%), and its 0/−1 level 0.92 eV too high (28%). Against 46 measured levels of main-group defects in bulk crystals, placed in the middle of such stacks' channels, HSE06 gave a value for 43, and was 0.13 eV off on average (7% of the gap). That missed our marks, but beat predicting no change between like cases. Against 24 measured levels of transition metals placed likewise, HSE06 was 0.18 eV off on average (13% of the gap). That passed our check. Against 9 measured levels in insulators, which are less surely assigned, HSE06 gave a value for 7, and was 0.54 eV off on average (8% of the insulator's calculated gap), mostly too low. That missed our marks, but beat predicting no change between like cases. Against 36 measured valence offsets at insulators, HSE06 was 0.73 eV off on average (36% of their size), mostly too low. That missed our marks, but beat predicting no change between like cases. HSE06's isotropic hyperfine couplings were a median of 22% from 9 measured ones. That missed our marks, but beat predicting no change between like cases. A 4×4 k-mesh moved r²SCAN's formation energies of seven defects by up to 0.03 eV (about 1%) in a stack on Si that is 12 Å wide, and a Si vacancy's by 0.18 eV (about 5%) in one of 11 Å. The search for forms had one round unless the method says two, and it can miss a lower one, above all in a glass. After one round, a harder search put some charge over 0.1 eV lower in r²SCAN in 18 of 70 random defects, by 0.55 eV on average (19% of those formation energies) and up to 1.3. After two, a third round did so in 8 of 50 others, by 0.47 eV on average (23% of those formation energies) and up to 1.0. A state with fewer than two unpaired electrons had our DFT code's light search for lower electronic states, and its standard one lowered none of 180 such states. In 139 defects, VASP's r²SCAN levels on the same structures differed by 0.02 eV on average (0.8% of the first layer's HSE06 gap).", "notes": ["In HSE06 these atoms have left their sites in the clean stack, by up to 2.7 Å: in charge +2 and +1, Si175 and O199; in charge 0, O199; in charge −1 and −2, Si175, O199 and O247. The energies and levels of such a charge include that rearrangement.", "In HSE06's charge +2 the defect's rebonding has left C12 short of a bond, about 4 Å away and 1.2 Å into the 4H-SiC from interface 2, 4H-SiC(11-20) under SiO₂. In HSE06's charge −1 and −2 the defect's rebonding has left Si1 short of a bond, about 5 Å away and 0.8 Å into the 4H-SiC from interface 2, 4H-SiC(11-20) under SiO₂. In charge −1 an unpaired electron is centred there. A carrier on such an atom counts as staying at the defect, but the place given and the model of the images don't follow it there. ", "In HSE06's charge +2, +1, 0, −1 and −2 the added atom has pushed one of the stack's own over 2 Å away. The place given is the added atom's, and the trap may lie several Å from it.", "A cell of twice the area moves HSE06's energy of charge +2 by +0.21 eV, so the values aren't converged to better than that.", "The defect may have further levels in its own layer's wider gap, since a charge whose orbital lies in the bands of 4H-SiC can't be kept on it here.", "At a level outside the gap of 4H-SiC, one of the two charges would in time give its carrier to those bands. It stays at the defect here, since this thin cell's gap is wider or its own atoms hold it."], "conventions": "Edges, levels and orbitals count from each functional's own valence edge of 4H-SiC, where that layer comes nearest to the defect. A formation energy has the Fermi level there, and exchanges atoms with graphite. A solid element has its r²SCAN structure, a dense k-mesh, and no spin unless it's Cr, Mn, Fe, Co or Ni. Atoms keep their numbers in the clean stack. The near atoms' places count from the defect's centre, with z across the layers. Each is at its periodic image nearest that, so a bond may cross the cell's edge. An IAO charge is an atom's charge in our DFT code's intrinsic atomic orbitals. A distortion includes any shift of whole layers against each other, which so small a cell can exaggerate.", "band_edges_eV": {"HSE06": {"4H-SiC": {"valence": 0.0, "conduction": 3.13}, "amorphous SiO₂": {"valence": -2.15, "conduction": 5.32}}, "HISS": {"4H-SiC": {"valence": 0.0, "conduction": 3.67}, "amorphous SiO₂": {"valence": -2.48, "conduction": 6.07}}, "TASK": {"4H-SiC": {"valence": 0.0, "conduction": 2.96}, "amorphous SiO₂": {"valence": -1.97, "conduction": 6.53}}, "r²SCAN": {"4H-SiC": {"valence": 0.0, "conduction": 2.6}, "amorphous SiO₂": {"valence": -1.73, "conduction": 4.63}}, "G₀W₀ from HSE06, in the bulk crystal, on HSE06's scale, with no like correction to the defect's levels": {"known_error": "G₀W₀'s edges aren't shown to be better than the hybrids'. It has no vertex terms or vibrations, its gap of Si is 1.41 eV, or 26% over the 1.12 measured at room temperature, and a start from r²SCAN made seven crystals' gaps 6 to 15% narrower.", "4H-SiC": {"valence": -0.68, "conduction": 3.01}}}, "lowest held charges as the Fermi level rises through the gap of 4H-SiC": {"HSE06": ["+1", "0", "−1", "−2"], "HISS": ["+1", "0", "−1", "−2"], "TASK": ["+1", "0"]}, "charge_transition_levels": [{"charges": "+2/+1", "eV": {"HSE06": -0.29, "HISS": -0.25}, "against 4H-SiC": {"under the valence edge": ["HSE06", "HISS"]}, "in_HSE06": {"both_charges_can_be_the_lowest": true, "mass_weighted_distortion_angstrom_root_u": 1.7, "from the edges of 4H-SiC, eV": {"over_valence": -0.29, "under_conduction": 3.42}, "from the edges of amorphous SiO₂, eV": {"over_valence": 1.86, "under_conduction": 5.61}, "eV in a cell of twice the area": -0.45}}, {"charges": "+1/0", "eV": {"HSE06": 0.64, "HISS": 1.03, "TASK": 0.33, "r²SCAN": 0.38}, "against 4H-SiC": {"in the gap": ["HSE06", "HISS", "TASK", "r²SCAN"]}, "in_HSE06": {"both_charges_can_be_the_lowest": true, "mass_weighted_distortion_angstrom_root_u": 9.8, "that without the shift of the whole 4H-SiC against the rest": 8.8, "note": "The two charges differ in their bonds, so the distortion and any relaxation energy include that rebonding, which may have a barrier.", "from the edges of 4H-SiC, eV": {"over_valence": 0.64, "under_conduction": 2.49}, "from the edges of amorphous SiO₂, eV": {"over_valence": 2.79, "under_conduction": 4.68}, "at the fixed atoms of charge +1": {"vertical_level_eV": 1.91, "relaxation_energy_eV": 1.26}, "eV in a cell of twice the area": 0.59}}, {"charges": "0/−1", "eV": {"HSE06": 2.98, "HISS": 3.17, "TASK": 2.96, "r²SCAN": 2.43}, "against 4H-SiC": {"in the gap": ["HSE06", "HISS", "r²SCAN"], "over the conduction edge": ["TASK"]}, "in_HSE06": {"both_charges_can_be_the_lowest": true, "mass_weighted_distortion_angstrom_root_u": 12.1, "note": "The two charges differ in their bonds, so the distortion and any relaxation energy include that rebonding, which may have a barrier.", "from the edges of 4H-SiC, eV": {"over_valence": 2.98, "under_conduction": 0.15}, "from the edges of amorphous SiO₂, eV": {"over_valence": 5.13, "under_conduction": 2.34}, "at the fixed atoms of charge −1": {"vertical_level_eV": 1.38, "relaxation_energy_eV": 1.6}, "eV in a cell of twice the area": 3.07}}, {"charges": "−1/−2", "eV": {"HSE06": 3.13, "HISS": 3.65, "TASK": 3.06, "r²SCAN": 2.75}, "against 4H-SiC": {"in the gap": ["HSE06", "HISS"], "over the conduction edge": ["TASK", "r²SCAN"]}, "in_HSE06": {"both_charges_can_be_the_lowest": true, "mass_weighted_distortion_angstrom_root_u": 3.6, "from the edges of 4H-SiC, eV": {"over_valence": 3.13, "under_conduction": 0.0}, "from the edges of amorphous SiO₂, eV": {"over_valence": 5.29, "under_conduction": 2.19}, "eV in a cell of twice the area": 3.14}}], "U = E(q+1) + E(q−1) − 2E(q), in eV, by q": {"+1": {"HSE06": 0.93, "HISS": 1.28}, "0": {"HSE06": 2.34, "HISS": 2.13, "TASK": 2.63, "r²SCAN": 2.05}, "−1": {"HSE06": 0.15, "HISS": 0.48, "TASK": 0.1, "r²SCAN": 0.32}}, "charge_states": [{"charge": "+2", "formation_energy_eV": {"HSE06": 2.39, "HISS": 2.19}, "in_HSE06": {"net_spin_moment_mu_B": 0, "atoms": [{"atom": "C248", "bonds_angstrom": {"O199": 1.188, "O234": 1.362, "Si175": 1.94}, "bond_angles_degrees": [108.6, 124.6, 126.7], "iao_charge": 0.33}, {"atom": "C6", "bonds_angstrom": {"Si175": 1.82, "Si5": 1.833, "Si19": 1.885, "Si7": 1.889}, "bond_angles_degrees": [105.0, 106.8, 109.3, 110.4, 111.9, 113.1], "iao_charge": -1.15, "iao_charge_in_the_clean_stack": -0.63}, {"atom": "O199", "bonds_angstrom": {"C248": 1.188}, "iao_charge": -0.37, "iao_charge_in_the_clean_stack": -0.65}, {"atom": "C12", "bonds_angstrom": {"Si31": 1.826, "Si5": 1.839, "Si11": 1.856}, "bond_angles_degrees": [114.9, 117.4, 124.1], "iao_charge": -0.64, "iao_charge_in_the_clean_stack": -1.16}, {"atom": "Si175", "bonds_angstrom": {"O235": 1.608, "O247": 1.716, "C6": 1.82, "C248": 1.94}, "bond_angles_degrees": [96.7, 100.1, 108.0, 113.3, 118.5, 120.4], "iao_charge": 1.38, "iao_charge_in_the_clean_stack": 1.66}, {"atom": "O234", "bonds_angstrom": {"C248": 1.362, "Si188": 1.663}, "bond_angles_degrees": [126.6], "iao_charge": -0.62, "iao_charge_in_the_clean_stack": -0.89}], "new_bonds_angstrom": {"C6–Si175": 1.82, "Si175–O247": 1.72, "Si175–C248": 1.94, "O199–C248": 1.19, "O234–C248": 1.36}, "broken_bonds_angstrom": {"C6–O199": 3.95, "C12–Si175": 3.53, "Si175–O199": 2.82, "Si175–O234": 2.7}, "largest_move_of_a_host_atom_angstrom": {"within 5 Å": 2.64, "beyond": 0.27}, "included_correction_for_periodic_images_eV": 0.16, "near_atoms_angstrom": {"C248": [0.23, 0.59, -0.17], "O234": [-0.75, -0.35, -0.2], "O199": [1.1, 0.68, -0.98], "Si175": [0.03, 1.65, 1.43], "Si188": [-2.03, -0.41, -1.26], "O202": [1.9, -1.07, 1.64], "O235": [-1.56, 1.53, 1.66], "O237": [-1.42, -0.36, -2.72], "Si5": [1.1, -0.56, 2.97], "O244": [-3.02, 0.78, -0.8], "C6": [1.0, 1.27, 2.93], "C12": [-0.56, -1.26, 3.33], "O232": [-2.88, -1.78, -1.25], "O247": [0.42, 3.32, 1.36], "Si182": [3.45, -0.54, 1.35], "O228": [3.36, 1.1, 1.5], "O229": [0.4, 3.63, -1.36], "O211": [2.63, -2.25, -2.01], "Si7": [2.77, 1.92, 2.8], "Si11": [-0.79, -3.08, 3.05], "Si31": [-1.78, -0.49, 4.45], "Si19": [0.09, 1.91, 4.44]}}, "change of HSE06's formation energy in a cell of twice the area, eV": 0.21}, {"charge": "+1", "formation_energy_eV": {"HSE06": 2.1, "HISS": 1.94, "r²SCAN": 2.44}, "in_HSE06": {"net_spin_moment_mu_B": 1, "atoms": [{"atom": "C248", "bonds_angstrom": {"O199": 1.189, "O234": 1.364, "Si175": 1.942}, "bond_angles_degrees": [109.0, 124.0, 127.0], "iao_charge": 0.33}, {"atom": "C12", "bonds_angstrom": {"Si5": 1.8, "Si11": 1.819, "Si31": 1.831}, "bond_angles_degrees": [111.1, 116.5, 119.4], "iao_charge": -0.87, "iao_charge_in_the_clean_stack": -1.16}, {"atom": "C6", "bonds_angstrom": {"Si175": 1.813, "Si5": 1.855, "Si7": 1.879, "Si19": 1.881}, "bond_angles_degrees": [103.6, 108.3, 108.7, 110.4, 112.3, 113.1], "iao_charge": -1.16, "iao_charge_in_the_clean_stack": -0.63}, {"atom": "O199", "bonds_angstrom": {"C248": 1.189}, "iao_charge": -0.38, "iao_charge_in_the_clean_stack": -0.65}, {"atom": "Si175", "bonds_angstrom": {"O235": 1.607, "O247": 1.72, "C6": 1.813, "C248": 1.942}, "bond_angles_degrees": [97.0, 99.7, 107.1, 115.1, 117.6, 120.5], "iao_charge": 1.39, "iao_charge_in_the_clean_stack": 1.66}, {"atom": "O234", "bonds_angstrom": {"C248": 1.364, "Si188": 1.653}, "bond_angles_degrees": [127.5], "iao_charge": -0.62, "iao_charge_in_the_clean_stack": -0.89}], "new_bonds_angstrom": {"C6–Si175": 1.81, "Si175–O247": 1.72, "Si175–C248": 1.94, "O199–C248": 1.19, "O234–C248": 1.36}, "broken_bonds_angstrom": {"C6–O199": 3.95, "C12–Si175": 3.39, "Si175–O199": 2.82, "Si175–O234": 2.71}, "largest_move_of_a_host_atom_angstrom": {"within 5 Å": 2.63, "beyond": 0.26}, "hirshfeld_spins": {"C12": 0.59}, "hyperfine_couplings_MHz": [{"atom": "C12", "isotope": "C-13", "isotropic": 91.0, "principal_values": [25.9, 26.2, 221.0]}, {"atom": "Si5", "isotope": "Si-29", "isotropic": 37.4, "principal_values": [33.4, 38.3, 40.6]}, {"atom": "Si31", "isotope": "Si-29", "isotropic": 35.5, "principal_values": [34.5, 34.8, 37.1]}, {"atom": "C44", "isotope": "C-13", "isotropic": 24.7, "principal_values": [19.1, 19.3, 35.9]}], "localised_orbitals": [{"eV": 1.73, "spin": "down", "filling": 0.0, "share_on_the_near_atoms": 0.63, "largest_shares": {"C12": 0.53}}], "included_correction_for_periodic_images_eV": 0.1, "near_atoms_angstrom": {"C248": [0.23, 0.58, -0.16], "O234": [-0.76, -0.35, -0.21], "O199": [1.09, 0.68, -0.98], "Si175": [0.02, 1.64, 1.45], "Si188": [-2.04, -0.41, -1.25], "O202": [1.92, -1.06, 1.63], "O235": [-1.57, 1.54, 1.64], "O237": [-1.44, -0.36, -2.73], "Si5": [1.06, -0.59, 2.95], "O244": [-3.04, 0.77, -0.82], "C6": [1.0, 1.27, 2.93], "C12": [-0.61, -1.23, 3.13], "O247": [0.42, 3.32, 1.36], "O232": [-2.88, -1.79, -1.26], "Si182": [3.46, -0.53, 1.37], "O228": [3.37, 1.11, 1.51], "O229": [0.44, 3.61, -1.37], "O211": [2.63, -2.24, -2.01], "Si11": [-0.8, -3.03, 3.01], "Si7": [2.76, 1.91, 2.8], "Si31": [-1.7, -0.54, 4.43], "Si19": [0.09, 1.91, 4.44]}}, "change of HSE06's formation energy in a cell of twice the area, eV": 0.05, "higher_forms_without_the_electronic_search": {"r²SCAN": [{"eV_higher": 0.21, "net_spin_moment_mu_B": 1, "new_bonds_angstrom": {"C6–Si175": 1.82, "Si175–O247": 1.7, "Si188–C248": 1.91, "O199–C248": 1.44, "O234–C248": 1.19}, "broken_bonds_angstrom": {"C6–O199": 2.97, "C12–Si175": 3.36, "Si175–O234": 3.56, "Si188–O234": 2.68}}, {"eV_higher": 1.92, "net_spin_moment_mu_B": 1, "new_bonds_angstrom": {"Si175–C248": 1.94, "Si188–C248": 1.94, "O234–C248": 1.19}, "broken_bonds_angstrom": {"Si175–O234": 2.77, "Si188–O234": 2.73}}, {"eV_higher": 2.09, "net_spin_moment_mu_B": 1, "new_bonds_angstrom": {"Si11–C248": 1.92, "Si180–C248": 1.99, "O239–C248": 1.18}, "broken_bonds_angstrom": {"Si11–O239": 2.74, "Si180–O239": 2.86}}, {"eV_higher": 2.24, "net_spin_moment_mu_B": 1, "new_bonds_angstrom": {"O239–C248": 1.13}, "broken_bonds_angstrom": {"Si11–O239": 4.27, "Si180–O239": 4.32}}, {"eV_higher": 2.93, "net_spin_moment_mu_B": 1, "new_bonds_angstrom": {"Si175–C248": 1.86, "O234–C248": 1.21}, "broken_bonds_angstrom": {"Si175–O234": 2.86}}, {"eV_higher": 3.31, "net_spin_moment_mu_B": 1, "new_bonds_angstrom": {"O193–C248": 1.53, "O239–C248": 1.59}}, {"eV_higher": 3.72, "net_spin_moment_mu_B": 1, "new_bonds_angstrom": {"O234–C248": 1.34}}]}}, {"charge": "0", "formation_energy_eV": {"HSE06": 2.75, "HISS": 2.98, "r²SCAN": 2.82}, "in_HSE06": {"net_spin_moment_mu_B": 0, "atoms": [{"atom": "C248", "bonds_angstrom": {"O199": 1.189, "O234": 1.368, "Si175": 1.894}, "bond_angles_degrees": [103.2, 123.6, 133.2], "iao_charge": 0.33}, {"atom": "C6", "bonds_angstrom": {"Si5": 1.862, "Si7": 1.873, "Si19": 1.875, "Si175": 1.899}, "bond_angles_degrees": [77.9, 106.5, 107.1, 110.1, 110.6, 137.6], "iao_charge": -1.12, "iao_charge_in_the_clean_stack": -0.63}, {"atom": "O199", "bonds_angstrom": {"C248": 1.189}, "iao_charge": -0.4, "iao_charge_in_the_clean_stack": -0.65}, {"atom": "Si175", "bonds_angstrom": {"O235": 1.615, "C248": 1.894, "C6": 1.899, "C12": 1.936, "Si5": 2.365}, "iao_charge": 1.25, "iao_charge_in_the_clean_stack": 1.66}, {"atom": "O234", "bonds_angstrom": {"C248": 1.368, "Si188": 1.63}, "bond_angles_degrees": [125.3], "iao_charge": -0.64, "iao_charge_in_the_clean_stack": -0.89}], "new_bonds_angstrom": {"C6–Si175": 1.9, "Si175–C248": 1.89, "O199–C248": 1.19, "O234–C248": 1.37}, "broken_bonds_angstrom": {"C6–O199": 3.8, "Si175–O199": 2.84, "Si175–O234": 2.58}, "largest_move_of_a_host_atom_angstrom": {"within 5 Å": 2.48, "beyond": 0.18}, "included_correction_for_periodic_images_eV": 0.0, "near_atoms_angstrom": {"C248": [0.0, 0.0, 0.0], "O199": [0.85, 0.32, -0.77], "O234": [-1.01, -0.87, -0.3], "Si175": [-0.38, 0.52, 1.78], "Si188": [-2.26, -0.56, -1.31], "O235": [-1.69, 1.45, 1.6], "O202": [1.98, -1.12, 1.77], "C12": [-0.59, -1.02, 2.94], "O244": [-3.04, 0.76, -0.81], "O237": [-1.64, -0.51, -2.78], "C6": [0.97, 1.21, 2.92], "Si5": [1.19, -0.63, 3.13], "O229": [0.5, 3.54, -1.2], "Si182": [3.47, -0.54, 1.39], "O228": [3.36, 1.1, 1.49], "O211": [2.43, -2.23, -2.02], "O232": [-3.25, -1.81, -1.3], "Si7": [2.69, 1.93, 2.75], "Si19": [0.11, 1.95, 4.41]}}, "change of HSE06's formation energy in a cell of twice the area, eV": -0.01, "higher_forms_without_the_electronic_search": {"HSE06": [{"eV_higher": 0.25, "net_spin_moment_mu_B": 0, "new_bonds_angstrom": {"C6–Si175": 1.89, "Si188–C248": 1.9, "O199–C248": 1.37, "O234–C248": 1.19}, "broken_bonds_angstrom": {"C6–O199": 3.02, "Si175–O234": 3.38, "Si188–O234": 2.72}}], "r²SCAN": [{"eV_higher": 0.24, "net_spin_moment_mu_B": 0, "new_bonds_angstrom": {"C6–Si175": 1.9, "Si188–C248": 1.89, "O199–C248": 1.39, "O234–C248": 1.19}, "broken_bonds_angstrom": {"C6–O199": 3.02, "Si175–O234": 3.38, "Si188–O234": 2.74}}, {"eV_higher": 0.58, "net_spin_moment_mu_B": 0, "new_bonds_angstrom": {"C6–Si175": 1.81, "Si175–O247": 1.74, "Si175–C248": 1.94, "O199–C248": 1.2, "O234–C248": 1.37}, "broken_bonds_angstrom": {"C6–O199": 3.95, "C12–Si175": 3.26, "Si175–O199": 2.83, "Si175–O234": 2.72}}, {"eV_higher": 0.75, "net_spin_moment_mu_B": 0, "new_bonds_angstrom": {"C6–Si175": 1.81, "Si175–O247": 1.72, "Si188–C248": 1.91, "O199–C248": 1.42, "O234–C248": 1.19}, "broken_bonds_angstrom": {"C6–O199": 2.97, "C12–Si175": 3.24, "Si175–O234": 3.6, "Si188–O234": 2.67}}, {"eV_higher": 1.7, "net_spin_moment_mu_B": 0, "new_bonds_angstrom": {"Si175–C248": 1.89, "Si188–C248": 1.88, "O234–C248": 1.22}, "broken_bonds_angstrom": {"Si175–O234": 2.72, "Si188–O234": 2.7}}, {"eV_higher": 2.3, "net_spin_moment_mu_B": 0, "new_bonds_angstrom": {"Si11–C248": 1.85, "Si180–C248": 1.9, "O239–C248": 1.22}, "broken_bonds_angstrom": {"Si11–O239": 2.67, "Si180–O239": 2.79}}, {"eV_higher": 2.61, "net_spin_moment_mu_B": 0, "new_bonds_angstrom": {"Si175–Si188": 2.52, "O234–C248": 1.13}, "broken_bonds_angstrom": {"Si175–O234": 3.98, "Si188–O234": 3.09}}, {"eV_higher": 2.67, "net_spin_moment_mu_B": 0, "new_bonds_angstrom": {"Si175–Si188": 2.5, "O234–C248": 1.13}, "broken_bonds_angstrom": {"Si175–O234": 3.08, "Si188–O234": 3.05}}, {"eV_higher": 2.92, "net_spin_moment_mu_B": 0, "new_bonds_angstrom": {"Si180–C248": 1.99, "Si188–C248": 1.88, "O232–C248": 1.28}, "broken_bonds_angstrom": {"Si188–O232": 2.35}}, {"eV_higher": 3.61, "net_spin_moment_mu_B": 0, "new_bonds_angstrom": {"Si175–C248": 1.87, "O234–C248": 1.28}, "broken_bonds_angstrom": {"Si175–O234": 2.79}}]}}, {"charge": "−1", "formation_energy_eV": {"HSE06": 5.73, "HISS": 6.14, "r²SCAN": 5.25}, "in_HSE06": {"net_spin_moment_mu_B": 1, "atoms": [{"atom": "C248", "bonds_angstrom": {"O199": 1.195, "O234": 1.362, "Si175": 1.922}, "bond_angles_degrees": [114.9, 121.4, 123.1], "iao_charge": 0.31}, {"atom": "Si1", "bonds_angstrom": {"C20": 1.854, "C2": 1.861, "C8": 1.922}, "bond_angles_degrees": [110.0, 111.4, 115.0], "iao_charge": 0.77, "iao_charge_in_the_clean_stack": 1.27}, {"atom": "O247", "bonds_angstrom": {"Si186": 1.6, "Si175": 1.619}, "bond_angles_degrees": [142.0], "iao_charge": -0.92, "iao_charge_in_the_clean_stack": -0.9}, {"atom": "C6", "bonds_angstrom": {"Si175": 1.844, "Si7": 1.857, "Si19": 1.863, "Si5": 1.879}, "bond_angles_degrees": [96.3, 109.3, 110.2, 112.2, 112.9, 114.8], "iao_charge": -1.16, "iao_charge_in_the_clean_stack": -0.63}, {"atom": "O199", "bonds_angstrom": {"C248": 1.195}, "iao_charge": -0.42, "iao_charge_in_the_clean_stack": -0.65}, {"atom": "C12", "bonds_angstrom": {"Si5": 1.753, "Si31": 1.772, "Si11": 1.773}, "bond_angles_degrees": [108.4, 111.9, 115.6], "iao_charge": -1.24, "iao_charge_in_the_clean_stack": -1.16}, {"atom": "Si175", "bonds_angstrom": {"O247": 1.619, "O235": 1.625, "C6": 1.844, "C248": 1.922}, "bond_angles_degrees": [97.4, 104.3, 105.2, 111.8, 112.3, 124.8], "iao_charge": 1.42, "iao_charge_in_the_clean_stack": 1.66}, {"atom": "O234", "bonds_angstrom": {"C248": 1.362, "Si188": 1.618}, "bond_angles_degrees": [125.8], "iao_charge": -0.63, "iao_charge_in_the_clean_stack": -0.89}], "new_bonds_angstrom": {"C6–Si175": 1.84, "Si175–O247": 1.62, "Si175–C248": 1.92, "O199–C248": 1.19, "O234–C248": 1.36}, "broken_bonds_angstrom": {"Si1–O247": 3.08, "C6–O199": 4.01, "C12–Si175": 3.13, "Si175–O199": 2.76, "Si175–O234": 2.78}, "largest_move_of_a_host_atom_angstrom": {"within 5 Å": 2.69, "beyond": 0.56}, "hirshfeld_spins": {"Si1": 0.48}, "hyperfine_couplings_MHz": [{"atom": "Si1", "isotope": "Si-29", "isotropic": -609.5, "principal_values": [-750.8, -539.1, -538.7]}, {"atom": "C20", "isotope": "C-13", "isotropic": 23.2, "principal_values": [18.1, 18.3, 33.1]}, {"atom": "O247", "isotope": "O-17", "isotropic": -15.2, "principal_values": [-26.9, -9.3, -9.3]}, {"atom": "C2", "isotope": "C-13", "isotropic": 14.2, "principal_values": [10.0, 10.2, 22.3]}], "localised_orbitals": [{"eV": 1.32, "spin": "up", "filling": 1.0, "share_on_the_near_atoms": 0.65, "largest_shares": {"C12": 0.53}}, {"eV": 1.34, "spin": "down", "filling": 1.0, "share_on_the_near_atoms": 0.66, "largest_shares": {"C12": 0.54}}, {"eV": 1.8, "spin": "up", "filling": 1.0, "share_on_the_near_atoms": 0.69, "largest_shares": {"Si1": 0.43, "C20": 0.07}}], "included_correction_for_periodic_images_eV": 0.03, "near_atoms_angstrom": {"C248": [0.13, 0.08, -0.07], "O234": [-0.98, -0.7, -0.18], "O199": [1.0, 0.05, -0.89], "Si175": [0.06, 1.38, 1.35], "Si188": [-2.19, -0.49, -1.23], "O235": [-1.52, 1.62, 1.6], "O247": [0.75, 2.6, 0.54], "O202": [1.95, -1.09, 1.72], "O237": [-1.56, -0.35, -2.71], "Si5": [1.02, -0.61, 3.02], "O244": [-3.11, 0.75, -0.81], "C12": [-0.64, -1.16, 3.04], "C6": [1.0, 1.26, 2.93], "Si182": [3.46, -0.54, 1.41], "O232": [-3.08, -1.82, -1.3], "O228": [3.38, 1.1, 1.53], "O211": [2.54, -2.24, -2.02], "Si186": [0.46, 4.08, 0.0], "O229": [0.23, 3.92, -1.57], "Si11": [-0.76, -2.93, 3.01], "Si7": [2.73, 1.92, 2.8], "Si31": [-1.63, -0.56, 4.38], "Si19": [0.1, 1.94, 4.42], "C2": [0.92, -3.74, 2.97], "Si1": [0.98, 4.48, 2.97], "C8": [2.77, 3.83, 2.76], "C20": [0.07, 3.82, 4.45]}}, "change of HSE06's formation energy in a cell of twice the area, eV": 0.08, "higher_forms_without_the_electronic_search": {"HSE06": [{"eV_higher": 0.08, "net_spin_moment_mu_B": 1, "new_bonds_angstrom": {"C6–Si175": 1.85, "Si175–O247": 1.61, "Si188–C248": 1.89, "O199–C248": 1.35, "O234–C248": 1.2}, "broken_bonds_angstrom": {"Si1–O247": 3.12, "C6–O199": 3.0, "C12–Si175": 3.16, "Si175–O234": 3.73, "Si188–O234": 2.67}}], "r²SCAN": [{"eV_higher": 0.1, "net_spin_moment_mu_B": 1, "new_bonds_angstrom": {"C6–Si175": 1.85, "Si175–O247": 1.61, "Si188–C248": 1.89, "O199–C248": 1.36, "O234–C248": 1.2}, "broken_bonds_angstrom": {"Si1–O247": 3.11, "C6–O199": 3.01, "C12–Si175": 3.16, "Si175–O234": 3.74, "Si188–O234": 2.68}}, {"eV_higher": 2.14, "net_spin_moment_mu_B": 1, "new_bonds_angstrom": {"Si175–C248": 1.79, "Si188–C248": 1.8, "O234–C248": 1.3}, "broken_bonds_angstrom": {"Si175–O234": 2.68, "Si188–O234": 2.7}}, {"eV_higher": 2.33, "net_spin_moment_mu_B": 1, "new_bonds_angstrom": {"Si180–C248": 1.9, "Si188–C248": 1.8, "O232–C248": 1.41}, "broken_bonds_angstrom": {"Si188–O232": 2.4}}]}}, {"charge": "−2", "formation_energy_eV": {"HSE06": 8.86, "HISS": 9.79, "r²SCAN": 8.0}, "in_HSE06": {"net_spin_moment_mu_B": 0, "atoms": [{"atom": "C248", "bonds_angstrom": {"O199": 1.194, "O234": 1.367, "Si175": 1.926}, "bond_angles_degrees": [115.4, 120.5, 123.4], "iao_charge": 0.31}, {"atom": "Si1", "bonds_angstrom": {"C2": 1.907, "C20": 1.925, "C8": 1.994, "Si186": 2.52}, "bond_angles_degrees": [96.5, 103.3, 103.6, 106.9, 108.4, 135.7], "iao_charge": 0.51, "iao_charge_in_the_clean_stack": 1.27}, {"atom": "O247", "bonds_angstrom": {"Si175": 1.601, "Si186": 1.641}, "bond_angles_degrees": [131.6], "iao_charge": -0.92, "iao_charge_in_the_clean_stack": -0.9}, {"atom": "C6", "bonds_angstrom": {"Si175": 1.856, "Si19": 1.861, "Si7": 1.864, "Si5": 1.876}, "bond_angles_degrees": [95.8, 109.5, 110.6, 111.8, 113.1, 115.0], "iao_charge": -1.15, "iao_charge_in_the_clean_stack": -0.63}, {"atom": "O199", "bonds_angstrom": {"C248": 1.194}, "iao_charge": -0.42, "iao_charge_in_the_clean_stack": -0.65}, {"atom": "C12", "bonds_angstrom": {"Si5": 1.754, "Si31": 1.767, "Si11": 1.776}, "bond_angles_degrees": [109.1, 111.9, 115.7], "iao_charge": -1.25, "iao_charge_in_the_clean_stack": -1.16}, {"atom": "Si175", "bonds_angstrom": {"O247": 1.601, "O235": 1.633, "C6": 1.856, "C248": 1.926}, "bond_angles_degrees": [95.0, 104.3, 108.4, 111.0, 113.3, 124.1], "iao_charge": 1.42, "iao_charge_in_the_clean_stack": 1.66}, {"atom": "O234", "bonds_angstrom": {"C248": 1.367, "Si188": 1.612}, "bond_angles_degrees": [126.0], "iao_charge": -0.63, "iao_charge_in_the_clean_stack": -0.89}], "new_bonds_angstrom": {"C6–Si175": 1.86, "Si175–O247": 1.6, "Si175–C248": 1.93, "O199–C248": 1.19, "O234–C248": 1.37}, "broken_bonds_angstrom": {"Si1–O247": 3.08, "C6–O199": 4.0, "C12–Si175": 3.13, "Si175–O199": 2.77, "Si175–O234": 2.8}, "largest_move_of_a_host_atom_angstrom": {"within 5 Å": 2.72, "beyond": 0.57}, "localised_orbitals": [{"eV": 1.81, "spin": "both", "filling": 1.0, "share_on_the_near_atoms": 0.61, "largest_shares": {"C12": 0.51}}], "included_correction_for_periodic_images_eV": 0.32, "near_atoms_angstrom": {"C248": [0.1, -0.01, -0.04], "O234": [-1.04, -0.76, -0.16], "O199": [0.98, -0.11, -0.85], "Si175": [0.06, 1.35, 1.32], "Si188": [-2.22, -0.51, -1.23], "O247": [0.73, 2.48, 0.4], "O235": [-1.53, 1.6, 1.59], "O202": [1.97, -1.1, 1.73], "O237": [-1.58, -0.38, -2.71], "Si5": [1.03, -0.61, 3.01], "O244": [-3.13, 0.74, -0.82], "C12": [-0.64, -1.16, 3.04], "C6": [1.0, 1.26, 2.91], "Si182": [3.47, -0.54, 1.41], "O232": [-3.13, -1.83, -1.31], "O228": [3.39, 1.09, 1.52], "O211": [2.52, -2.23, -2.03], "Si186": [0.48, 4.1, 0.3], "Si11": [-0.74, -2.93, 3.0], "O229": [0.35, 4.04, -1.36], "Si7": [2.74, 1.94, 2.78], "Si31": [-1.62, -0.55, 4.38], "Si19": [0.11, 1.95, 4.39], "C2": [0.93, -3.74, 2.95], "Si1": [0.91, 4.44, 2.77], "C8": [2.81, 3.83, 2.75], "C20": [0.09, 3.83, 4.4]}}, "change of HSE06's formation energy in a cell of twice the area, eV": 0.09, "higher_forms_without_the_electronic_search": {"HSE06": [{"eV_higher": 0.07, "net_spin_moment_mu_B": 0, "new_bonds_angstrom": {"C6–Si175": 1.86, "Si175–O247": 1.59, "Si188–C248": 1.89, "O199–C248": 1.33, "O234–C248": 1.2}, "broken_bonds_angstrom": {"Si1–O247": 3.09, "C6–O199": 2.98, "C12–Si175": 3.17, "Si175–O234": 3.78, "Si188–O234": 2.66}}], "r²SCAN": [{"eV_higher": 0.09, "net_spin_moment_mu_B": 0, "new_bonds_angstrom": {"C6–Si175": 1.86, "Si175–O247": 1.6, "Si188–C248": 1.89, "O199–C248": 1.34, "O234–C248": 1.2}, "broken_bonds_angstrom": {"Si1–O247": 3.09, "C6–O199": 2.99, "C12–Si175": 3.16, "Si175–O234": 3.78, "Si188–O234": 2.67}}, {"eV_higher": 1.45, "net_spin_moment_mu_B": 0, "new_bonds_angstrom": {"C6–Si175": 1.84, "Si175–O247": 1.59, "O199–C248": 1.29, "O234–C248": 1.35}, "broken_bonds_angstrom": {"Si1–O247": 3.04, "C6–O199": 2.9, "C12–Si175": 3.19, "Si175–O234": 2.97}}]}}], "to_add_to_HSE06's_formation_energies_eV": {"with C from 4H-SiC that is in equilibrium with the element Si": 0.55}, "charges_tried_and_not_held": {"TASK": {"+2": "a hole lay in the stack's own filled states, wholly or in part"}, "r²SCAN": {"+4": "a hole lay in the stack's own filled states, wholly or in part", "+3": "a hole lay in the stack's own filled states, wholly or in part", "−3": "an electron lay in the stack's own empty states, wholly or in part"}}, "agreement_of_the_functionals": {"formation_energies_of_one_sign": "5 of 5"}, "run_times": ["r²SCAN relaxation in our DFT code, 47 runs (247 to 248 atoms): 31 to 978 s each on 16 vCPUs (AMD EPYC, AMD EPYC 9755, Intel Xeon, Intel Xeon 6975P-C).", "search of the defect's forms with the learned potential PET-MAD, 2 runs (248 atoms): 573 to 657 s each on 16 vCPUs (AMD EPYC).", "r²SCAN single point with a search for lower states in our DFT code, 9 runs (247 to 248 atoms): 78 to 842 s each on 16 vCPUs (AMD EPYC, Intel Xeon, Intel Xeon 6975P-C).", "r²SCAN rough single points on the proposed forms in our DFT code, 8 runs (248 atoms): 59 to 219 s each on 16 vCPUs (AMD EPYC, Intel Xeon).", "relaxations with a learned potential, and not DFT, 15 runs (248 atoms): 5 to 18 s each on one shared H100.", "r²SCAN single point with a search for lower states in our DFT code, 9 runs (248 atoms): 10 to 27 s each on one H100.", "r²SCAN relaxation in our DFT code, 13 runs (247 to 248 atoms): 9 to 19 s each on one H100.", "HSE06 relaxation in our DFT code (247 atoms): 183 s on 16 vCPUs (AMD EPYC).", "HSE06 single point with a search for lower states in our DFT code (247 atoms): 29 s on one H200.", "HSE06 relaxation in our DFT code, 13 runs (248 to 495 atoms): 15 to 58 s each on one H100.", "HSE06 single point with a search for lower states in our DFT code, 10 runs (248 atoms): 25 to 42 s each on one H100.", "HISS single point with a search for lower states in our DFT code, 5 runs (248 atoms): 41 to 62 s each on one H100.", "HISS single point with a search for lower states in our DFT code (247 atoms): 47 s on one H200.", "TASK single point with a search for lower states in our DFT code, 5 runs (248 atoms): 11 to 19 s each on one H100.", "TASK single point with a search for lower states in our DFT code (247 atoms): 69 s on 16 vCPUs (AMD EPYC).", "HSE06 relaxation in our DFT code (494 atoms): 749 s on 32 vCPUs (AMD EPYC)."]}